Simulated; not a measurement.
{"subject": "A step of wet etching: the Si–H bond of Si(SiH₃)(OH)₂–H, attacked in water by water, with 3 further water molecules", "context": "The cluster is a free molecule that stands for one site of silicon, with no lattice to hold it. The etchant is met in rinses and every aqueous bath. Clusters and etchants are crossed systematically, so this needn't be a workable etch, and one step's rate isn't a film's etch rate.", "cluster_smiles": "O[Si:1](O)([SiH3])[H:2]", "etchant_smiles": "[OH2:3]", "numbered_atoms": "1 is the centre, 2 leaves it, and 3 or an atom like it attacks. Protons on N, O, S and halogens are free to move, so the names are of the starting forms.", "total_charge": 0, "method": {"search": "A learned potential (OrbMol-v2), with a correction for the solvent that we fitted to DFT, searched at random for the complexes, intermediates and saddles, with protons passing directly or by way of the other molecules. It kept only paths on which the named etchant breaks the named bond, though a water may bind the centre too, and which leave the cluster's other bonds whole. So an attack by another of the molecules, on another bond or on a capping group may be faster. Most of that search ran on a quicker network that we taught to copy the potential, which then refined the lowest. All structures are closed shells, so no path by way of radicals, or of the solid's own electrons and holes, was searched.", "structures_and_vibrations": "B3LYP-D4 in PySCF, in a C-PCM continuum of water with SMD's radii (but at least 2 Å for metals), then converged the lowest candidates, followed each saddle downhill to both its ends by relaxations in short steps, and gave the vibrations, by differences of its forces. Its basis is def2-SVP on H to F, and def2-TZVP on heavier atoms without the main groups' f functions, with diffuse functions on N, chalcogens and halogens. Every structure, vibration and energy here is from DFT or beyond. ", "energies": "Final energies are single points by PySCF, in the def2-TZVPD basis with density fitting, in SMD's continuum of water at 25 °C, with SMD18's radii for Br and I and at least 2 Å for each metal. Elements past Kr have def2's scalar-relativistic core potentials, and there is no other relativity, no spin–orbit coupling and no counterpoise correction. The second continuum is C-PCM, with 1.2 times the van der Waals radii (1.32 Å for H, and at least 2.4 Å for metals) and no surface tensions. The values in a vacuum are on the same structures. There most ions with two or more negative charges don't bind their last electrons, which only the basis holds in. CCSD(T) is a composite estimate of its basis limit in a vacuum, with ωB97M-V's solvation energy added: Hartree–Fock in quadruple zeta, MP2's correlation extrapolated from triple and quadruple zeta (both by PySCF), and Psi4's DLPNO-CCSD(T) less its local MP2 in triple zeta, with its normal cut-offs, but for a tight one on pairs and looser ones on triples. The bases are jun-cc-pV(n+d)Z for H, B to F and Al to Cl, cc-pwCVnZ for the d block, and aug-cc-pwCVnZ less its highest diffuse shell for the heavier p block, with core potentials from Cu on. The d block's outer cores and the heavier p block's d shells are correlated, and other cores are frozen. On 14 small reactions of ours, the local approximation was 0.014 eV (0.6% of their mean size) from canonical CCSD(T) on average, and at most 0.04 eV (3%), and bound every complex a little too weakly.", "charges_and_bond_orders": "Charges, Wiberg's bond orders (both in intrinsic atomic orbitals) and frontier levels are ωB97M-V's in SMD. Atoms are numbered by their lines in that point's own structure, and angles are in degrees.", "free_energies": "A free energy adds to each method's energy the zero-point and thermal terms of a rigid rotor and harmonic oscillator, with Grimme's free-rotor entropy for soft modes, at 1 mol/L. Each state is the lowest arrangement that was found for it, with no symmetry number or entropy of conformers, so values are for one bond. Changes of conformer and of hydrogen bonds, the moves of protons away from an intermediate's centre or within the reactants' and products' complexes, and a metal's uptake of water are all taken to be fast.", "barriers_and_rates": "The barrier is the largest rise in free energy along the path, from the separate reactants, their complex, or any intermediate that is reached before that rise's top. B3LYP-D4, with estimated thermal terms, judges which minima off the path are so reached. But where such a minimum seemed deep enough to raise the barrier, and its way in lay within about 30 kJ/mol of that top, ωB97M-V at 25 °C settles it for all methods. Every method's barrier is along the path that is lowest by ωB97M-V, which needn't be its own lowest. Rates are Eyring's, with no tunnelling or recrossing. The continuum is that of pure water at 25 °C at every temperature, which is a rough stand-in for a hot or concentrated bath, and its own entropy is counted in the energy. Bringing molecules together costs a gas's entropy here, so a barrier from the separate reactants probably grows too fast with temperature, by roughly 15 kJ/mol in 100 K, and these rates give no reliable activation energy."}, "known_errors": "These calculations missed their check against measurements, in every method. On 31 measured rates of molecules in water, ωB97M-V's barriers are 13 kJ/mol (17%) off on average, which is over a hundredfold in rate. It orders 49 of 53 clearly different pairs of molecules' rates rightly, but its differences are about as far off as the measured ones are large. Against 19 etch rates of Si, Ge and their compounds, each taken as one site's barrier, it's 27 kJ/mol (30%) off, and orders only 16 of 21 clear pairs rightly, so it doesn't predict selectivities. Its 22 activation energies are 30 kJ/mol (51%) too low on average. No molecule tested an oxidation, fluoride's attack on Si, or any bond of Si or Ge but Si–O, and nothing tested HfO₂, ZrO₂, a low-k film or any III–V compound but AlN. For Si–Si and Si–H bonds, ωB97M-V's barriers are 4 kJ/mol (5%) off on average against five etch rates of silicon, in baths with no oxidant. In our own tests, three new searches in place of the one, with an earlier and less thorough way of following them up, moved 102 barriers by 4 kJ/mol (6%) on average, 13 of them by over 10, and by at most 26. Converging and vibrating the structures again in a triple-zeta basis on every atom moved 21 smaller cases' barriers by 1.2 kJ/mol (1.4%) on average, and by at most 4. The forces leave out the grid's response. Adding it, on a finer grid, moved 34 structures' free energies by 0.3 kJ/mol on average (0.4% of a typical barrier), and by at most 3.", "separate_reactants": {"about": "The zero of every level is the cluster alone at 1 mol/L, and the etchant together with its waters at 13.8 mol/L, which is pure water's 55.3 shared among such clusters, each in the continuum.", "cluster": {"centre": "Si2", "centre's_charge": 1.24, "centre's_neighbours": [{"atoms": "Si2–H6", "group": "H, which leaves", "length_ang": 1.486, "bond_order": 0.87, "charge": -0.21}, {"atoms": "Si2–O1", "group": "OH", "length_ang": 1.658, "bond_order": 0.75, "charge": -0.92, "hydrogen_bonds_accepted": 0, "angle_from_the_leaving_atom": 109}, {"atoms": "Si2–O3", "group": "OH", "length_ang": 1.658, "bond_order": 0.75, "charge": -0.92, "hydrogen_bonds_accepted": 0, "angle_from_the_leaving_atom": 109}, {"atoms": "Si2–Si4", "group": "SiH₃", "length_ang": 2.342, "bond_order": 0.96, "charge": 0.35, "angle_from_the_leaving_atom": 115}], "highest_filled_eV": -10.141, "lowest_empty_eV": 0.832}, "etchant_with_its_waters": {"molecules": "4 H₂O", "highest_filled_eV": -11.552}}, "mechanism": "associative: the centre takes a new group, and the bond breaks afterwards", "lowest_path_found": [{"point": "the reactants' complex", "molecules": "Si₂H₆O₂ + 4 H₂O", "free_energy_at_25_C_kJ_per_mol": {"ωB97M-V": 10.1, "PBE0-D3(BJ)": 4.5, "r²SCAN-D4": 2.5, "LC-ωPBE-D3(BJ)": 11.0, "CCSD(T)": 12.1, "ωB97M-V in C-PCM": 10.4}, "energy_without_thermal_terms_by_ωB97M-V_kJ_per_mol": -40.5, "centre": "Si2", "centre's_charge": 1.23, "centre's_neighbours": [{"atoms": "Si2–H5", "group": "H, which leaves", "length_ang": 1.481, "bond_order": 0.89, "charge": -0.18}, {"atoms": "Si2–O1", "group": "OH", "length_ang": 1.648, "bond_order": 0.78, "charge": -0.94, "hydrogen_bonds_accepted": 0, "angle_from_the_leaving_atom": 105}, {"atoms": "Si2–O3", "group": "OH", "length_ang": 1.659, "bond_order": 0.75, "charge": -0.91, "hydrogen_bonds_accepted": 1, "angle_from_the_leaving_atom": 106}, {"atoms": "Si2–Si4", "group": "SiH₃", "length_ang": 2.356, "bond_order": 0.92, "charge": 0.29, "angle_from_the_leaving_atom": 113}]}, {"point": "saddle 1", "what": "Between the two ends of its descents, Si2–O6 forms, H16 moves from O6 to O7 and H18 moves from O7 to O8.", "unstable_mode_per_cm": "637i", "that_mode_mostly_changes": ["O8–H18", "O7–H18"], "free_energy_at_25_C_kJ_per_mol": {"ωB97M-V": 90.0, "PBE0-D3(BJ)": 79.0, "r²SCAN-D4": 68.6, "LC-ωPBE-D3(BJ)": 89.7, "CCSD(T)": 100.4, "ωB97M-V in C-PCM": 93.6}, "energy_without_thermal_terms_by_ωB97M-V_kJ_per_mol": 36.9, "note": "By ωB97M-V, with the thermal terms, it lies under a neighbouring minimum, and so is no barrier from that side.", "centre": "Si2", "centre's_charge": 1.27, "centre's_neighbours": [{"atoms": "Si2–H5", "group": "H, which leaves", "length_ang": 1.561, "bond_order": 0.73, "charge": -0.32}, {"atoms": "Si2–O1", "group": "OH", "length_ang": 1.72, "bond_order": 0.64, "charge": -0.88, "hydrogen_bonds_accepted": 1, "angle_from_the_leaving_atom": 90}, {"atoms": "Si2–O3", "group": "OH", "length_ang": 1.718, "bond_order": 0.65, "charge": -0.89, "hydrogen_bonds_accepted": 1, "angle_from_the_leaving_atom": 91}, {"atoms": "Si2–Si4", "group": "SiH₃", "length_ang": 2.372, "bond_order": 0.88, "charge": 0.26, "angle_from_the_leaving_atom": 88}, {"atoms": "Si2–O6", "group": "OH", "length_ang": 1.803, "bond_order": 0.48, "charge": -0.87, "hydrogen_bonds_accepted": 1, "angle_from_the_leaving_atom": 177}], "other_changing_bonds": [{"atoms": "O6–H16", "length_ang": 1.47, "bond_order": 0.22}, {"atoms": "O7–H16", "length_ang": 1.048, "bond_order": 0.62}, {"atoms": "O7–H18", "length_ang": 1.184, "bond_order": 0.45}, {"atoms": "O8–H18", "length_ang": 1.239, "bond_order": 0.39}]}, {"point": "intermediate 1", "what": "an adduct", "molecules": "Si₂H₇O₃⁻ + H₃O⁺ + 2 H₂O", "free_energy_at_25_C_kJ_per_mol": {"ωB97M-V": 91.5, "PBE0-D3(BJ)": 83.2, "r²SCAN-D4": 74.3, "LC-ωPBE-D3(BJ)": 93.5, "CCSD(T)": 100.2, "ωB97M-V in C-PCM": 94.9}, "energy_without_thermal_terms_by_ωB97M-V_kJ_per_mol": 29.8, "centre": "Si2", "centre's_charge": 1.27, "centre's_neighbours": [{"atoms": "Si2–H5", "group": "H, which leaves", "length_ang": 1.561, "bond_order": 0.73, "charge": -0.32}, {"atoms": "Si2–O1", "group": "OH", "length_ang": 1.735, "bond_order": 0.61, "charge": -0.85, "hydrogen_bonds_accepted": 1, "angle_from_the_leaving_atom": 89}, {"atoms": "Si2–O3", "group": "OH", "length_ang": 1.721, "bond_order": 0.64, "charge": -0.89, "hydrogen_bonds_accepted": 1, "angle_from_the_leaving_atom": 91}, {"atoms": "Si2–Si4", "group": "SiH₃", "length_ang": 2.375, "bond_order": 0.88, "charge": 0.26, "angle_from_the_leaving_atom": 88}, {"atoms": "Si2–O6", "group": "OH", "length_ang": 1.781, "bond_order": 0.51, "charge": -0.9, "hydrogen_bonds_accepted": 1, "angle_from_the_leaving_atom": 175}]}, {"point": "saddle 2", "what": "Between the two ends of its descents, Si2–H5 breaks and H20 moves from O8 to H5.", "unstable_mode_per_cm": "956i", "that_mode_mostly_changes": ["H5–H20", "O8–H20"], "free_energy_at_25_C_kJ_per_mol": {"ωB97M-V": 96.8, "PBE0-D3(BJ)": 83.3, "r²SCAN-D4": 69.3, "LC-ωPBE-D3(BJ)": 97.6, "CCSD(T)": 106.2, "ωB97M-V in C-PCM": 100.5}, "energy_without_thermal_terms_by_ωB97M-V_kJ_per_mol": 51.3, "centre": "Si2", "centre's_charge": 1.41, "centre's_neighbours": [{"atoms": "Si2–H5", "group": "H, which leaves", "length_ang": 1.734, "bond_order": 0.38, "charge": -0.29}, {"atoms": "Si2–O1", "group": "OH", "length_ang": 1.727, "bond_order": 0.62, "charge": -0.95, "hydrogen_bonds_accepted": 0, "angle_from_the_leaving_atom": 177}, {"atoms": "Si2–O3", "group": "OH", "length_ang": 1.69, "bond_order": 0.67, "charge": -0.88, "hydrogen_bonds_accepted": 1, "angle_from_the_leaving_atom": 85}, {"atoms": "Si2–Si4", "group": "SiH₃", "length_ang": 2.347, "bond_order": 0.88, "charge": 0.28, "angle_from_the_leaving_atom": 79}, {"atoms": "Si2–O9", "group": "OH", "length_ang": 1.695, "bond_order": 0.67, "charge": -0.88, "hydrogen_bonds_accepted": 1, "angle_from_the_leaving_atom": 85}], "other_changing_bonds": [{"atoms": "H5–H20", "length_ang": 1.04, "bond_order": 0.35}, {"atoms": "O8–H20", "length_ang": 1.19, "bond_order": 0.46}]}, {"point": "the products' complex", "molecules": "Si₂H₆O₃ + H₂ + 3 H₂O", "free_energy_at_25_C_kJ_per_mol": {"ωB97M-V": -72.5, "PBE0-D3(BJ)": -67.6, "r²SCAN-D4": -79.5, "LC-ωPBE-D3(BJ)": -67.7, "CCSD(T)": -72.0, "ωB97M-V in C-PCM": -75.8}, "energy_without_thermal_terms_by_ωB97M-V_kJ_per_mol": -100.5, "centre": "Si2", "centre's_charge": 1.52, "centre's_neighbours": [{"atoms": "Si2–H5", "group": "H₂, which leaves", "length_ang": 4.04, "bond_order": 0, "charge": 0.01}, {"atoms": "Si2–O1", "group": "OH", "length_ang": 1.64, "bond_order": 0.79, "charge": -0.94, "hydrogen_bonds_accepted": 0}, {"atoms": "Si2–O3", "group": "OH", "length_ang": 1.639, "bond_order": 0.79, "charge": -0.93, "hydrogen_bonds_accepted": 0}, {"atoms": "Si2–Si4", "group": "SiH₃", "length_ang": 2.339, "bond_order": 0.92, "charge": 0.32}, {"atoms": "Si2–O6", "group": "OH", "length_ang": 1.67, "bond_order": 0.68, "charge": -0.89, "hydrogen_bonds_accepted": 1}], "imaginary_modes_counted_as_real_per_cm": ["88i"]}], "barrier": {"at_25_C_kJ_per_mol": {"ωB97M-V": 96.8, "PBE0-D3(BJ)": 83.3, "r²SCAN-D4": 74.3, "LC-ωPBE-D3(BJ)": 97.6, "CCSD(T)": 106.2, "ωB97M-V in C-PCM": 100.5}, "range_over_the_methods_kJ_per_mol": 31.9, "that_range_as_percent_of_ωB97M-V's_barrier": 33, "by_ωB97M-V_it_runs": "from the separate reactants to saddle 2", "its_parts_by_ωB97M-V_kJ_per_mol": {"energy_in_a_vacuum": 39.2, "the_continuum": 12.1, "zero_point_energy": -0.8, "thermal_enthalpy": -4.1, "minus_T_times_entropy": 50.4}, "the_same_rise_by_the_structures'_B3LYP-D4_kJ_per_mol": 100.8}, "rates": [{"celsius": 25, "barrier_by_ωB97M-V_kJ_per_mol": 96.8, "log10_of_the_rate_per_second_in_pure_water": {"ωB97M-V": -4.2, "PBE0-D3(BJ)": -1.8, "r²SCAN-D4": -0.2, "LC-ωPBE-D3(BJ)": -4.3, "CCSD(T)": -5.8, "ωB97M-V in C-PCM": -4.8}}, {"celsius": 80, "barrier_by_ωB97M-V_kJ_per_mol": 106.4, "log10_of_the_rate_per_second_in_pure_water": {"ωB97M-V": -2.9, "PBE0-D3(BJ)": -1.0, "r²SCAN-D4": 0.4, "LC-ωPBE-D3(BJ)": -3.0, "CCSD(T)": -4.3, "ωB97M-V in C-PCM": -3.4}}, {"celsius": 160, "barrier_by_ωB97M-V_kJ_per_mol": 120.5, "log10_of_the_rate_per_second_in_pure_water": {"ωB97M-V": -1.6, "PBE0-D3(BJ)": -0.1, "r²SCAN-D4": 1.0, "LC-ωPBE-D3(BJ)": -1.7, "CCSD(T)": -2.7, "ωB97M-V in C-PCM": -2.0}}], "net_reaction": {"about": "That bond's reaction with the neutral reagent, between separate molecules in the continuum with no explicit water, each at 1 mol/L but for water, which is pure. Against eight measured equilibria, ωB97M-V's net reactions are 28 kJ/mol (109%) too favourable for the four in which HF replaces a borate's OH, and 6 (47%) off on average for the rest.", "smiles": "O + O[SiH](O)[SiH3] >> O[Si](O)(O)[SiH3] + [H][H]", "free_energy_at_25_C_kJ_per_mol": {"ωB97M-V": -91.1, "PBE0-D3(BJ)": -84.4, "r²SCAN-D4": -98.3, "LC-ωPBE-D3(BJ)": -86.8, "CCSD(T)": -89.6, "ωB97M-V in C-PCM": -98.5}, "energy_without_thermal_terms_by_ωB97M-V_kJ_per_mol": -79.8}, "other_saddles_or_held_points": {"about": "These are the structures' own B3LYP-D4 energies, with no thermal terms, above the reactants' complex. None is on the paths above.", "list": [{"between": ["the reactants' complex", "the products' complex"], "is_a_saddle": true, "energy_kJ_per_mol": 116.1, "changing_bonds_ang": ["Si–H 1.69", "H–H 1.15", "O–H 1.48", "O–H 1.05", "O–H 1.10"]}]}, "starts_in_the_search": 9414, "series": ["Si–H, with OH or SiH₃ on the centre, in which what changes is the number of SiH₃ groups on the centre", "Si(SiH₃)–H, with H or OH on the centre, in which what changes is the number of OH groups on the centre", "Si(SiH₃)(OH)₂–H with each etchant"], "structures_ang": {"the separate cluster": ["O -0.580 -1.739 -0.447", "Si -0.658 -0.163 0.062", "O -0.784 -0.036 1.710", "Si 1.394 0.815 -0.506", "H -1.400 -2.255 -0.507", "H -1.851 0.473 -0.554", "H -1.647 -0.178 2.130", "H 1.439 2.221 -0.027", "H 2.509 0.057 0.121", "H 1.578 0.806 -1.981"], "the reactants' complex": ["O -1.964 -0.365 -0.587", "Si -1.639 1.060 0.175", "O -0.580 0.866 1.437", "Si -0.768 2.633 -1.348", "H -2.924 1.477 0.779", "O -0.216 -1.778 2.323", "O 0.130 -1.448 -1.879", "O 2.025 0.829 0.814", "O 1.664 -1.856 0.352", "H -1.227 -0.794 -1.102", "H 0.395 0.927 1.224", "H -0.519 3.943 -0.687", "H 0.521 2.148 -1.913", "H -1.715 2.853 -2.475", "H -1.006 -2.309 2.140", "H -0.473 -0.855 2.099", "H -0.060 -2.280 -2.338", "H 0.733 -1.691 -1.134", "H 2.057 -0.130 0.579", "H 2.224 1.299 -0.010", "H 1.013 -1.973 1.091", "H 2.329 -2.552 0.458"], "saddle 1": ["O 0.710 -0.556 -1.321", "Si 0.762 0.838 -0.315", "O -0.724 1.561 0.155", "Si 2.810 1.775 0.428", "H 0.852 1.753 -1.577", "O 0.640 -0.300 1.079", "O -0.466 -2.553 1.187", "O -1.455 -2.089 -0.960", "O -2.948 -0.056 -0.116", "H 0.803 -0.311 -2.253", "H -0.949 2.311 -0.416", "H 2.751 3.267 0.347", "H 3.894 1.374 -0.524", "H 3.324 1.448 1.795", "H 0.653 0.151 1.935", "H 0.009 -1.619 1.228", "H -1.118 -2.578 1.906", "H -1.030 -2.429 0.153", "H -0.662 -1.556 -1.256", "H -2.133 -1.384 -0.737", "H -2.189 0.567 0.013", "H -3.534 0.386 -0.749"], "intermediate 1": ["O 0.628 -0.527 -1.343", "Si 0.733 0.880 -0.331", "O -0.747 1.661 0.067", "Si 2.800 1.755 0.445", "H 0.898 1.760 -1.610", "O 0.529 -0.235 1.042", "O -0.375 -2.711 1.276", "O -1.422 -2.007 -0.933", "O -2.878 -0.063 -0.093", "H 0.724 -0.295 -2.278", "H -0.946 2.391 -0.538", "H 2.814 3.245 0.311", "H 3.893 1.272 -0.456", "H 3.256 1.454 1.838", "H 0.568 0.219 1.896", "H 0.005 -1.781 1.296", "H -0.983 -2.764 2.029", "H -1.117 -2.440 -0.048", "H -0.591 -1.453 -1.193", "H -2.106 -1.292 -0.652", "H -2.165 0.623 -0.005", "H -3.519 0.305 -0.721"], "saddle 2": ["O 0.122 -2.260 -1.627", "Si -0.336 -0.815 -0.799", "O -0.041 -1.487 0.723", "Si -2.534 -0.523 -1.571", "H -0.833 0.585 0.096", "O 2.174 2.248 -0.183", "O 0.924 -0.259 2.954", "O 0.252 1.865 1.564", "O 0.873 0.197 -1.420", "H -0.126 -2.305 -2.562", "H 0.214 -2.422 0.678", "H -2.692 0.866 -2.089", "H -3.461 -0.656 -0.410", "H -3.020 -1.453 -2.633", "H 0.560 -0.799 2.207", "H 1.791 1.489 -0.694", "H 0.358 -0.453 3.716", "H 1.067 2.114 1.024", "H 0.557 1.167 2.226", "H -0.344 1.193 0.783", "H 3.058 1.956 0.087", "H 1.438 -0.249 -2.071"], "the products' complex": ["O 0.050 -1.132 1.378", "Si 0.178 -1.046 -0.255", "O 1.576 -0.350 -0.753", "Si 0.050 -3.219 -1.112", "H -3.853 -0.960 -0.010", "O -1.032 -0.070 -0.864", "O 1.723 2.178 0.259", "O 0.718 1.174 2.624", "O -0.611 2.680 -1.016", "H 0.271 -0.317 1.907", "H 1.767 0.571 -0.440", "H -1.252 -3.834 -0.743", "H 1.144 -4.067 -0.569", "H 0.158 -3.197 -2.594", "H -0.541 2.945 -1.946", "H -1.940 -0.252 -0.572", "H 2.441 2.817 0.137", "H 1.161 1.634 1.872", "H 1.408 1.061 3.296", "H -3.526 -0.868 0.673", "H -0.827 1.719 -1.040", "H 0.937 2.534 -0.232"]}, "run_times": ["search by a learned potential (OrbMol-v2) plus a model of solvation, 3 runs (11 to 22 atoms): 36 to 1,266 s each on 16 vCPUs (AMD EPYC).", "convergence of saddles, with the descents to their ends, by B3LYP-D4 in C-PCM water, in PySCF, 5 runs (22 atoms): 375 to 825 s each on 8 vCPUs (AMD EPYC, Intel Xeon).", "relaxation of the lowest candidates by B3LYP-D4 in C-PCM water, in PySCF, 4 runs (22 atoms): 202 to 346 s each on 8 vCPUs (AMD EPYC).", "vibrations by B3LYP-D4 in C-PCM water, in PySCF, 5 runs (22 atoms): 294 to 364 s each on 16 vCPUs (AMD EPYC).", "search by a learned potential (OrbMol-v2) plus a model of solvation, 3 runs (2 to 10 atoms): 10 to 215 s each on 4 vCPUs (AMD EPYC).", "relaxation of the lowest candidates by B3LYP-D4 in C-PCM water, in PySCF, 5 runs (2 to 12 atoms): 12 to 133 s each on 4 vCPUs (AMD EPYC).", "vibrations by B3LYP-D4 in C-PCM water, in PySCF, 5 runs (2 to 12 atoms): 4 to 235 s each on 4 vCPUs (AMD EPYC, Intel Xeon).", "def2-TZVPD single points in PySCF, in four functionals in SMD water, and in ωB97M-V also in C-PCM and a vacuum, 10 runs (2 to 22 atoms): 5 to 438 s each on 4 vCPUs (AMD EPYC, Intel Xeon)."]}